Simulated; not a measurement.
{"formula": "C3H8BrNPd", "space_group": "P2_1/c", "property": "band gap", "method": {"name": "HSE06, without phonons or spin–orbit coupling, but for the values that name the coupling", "program": "dft", "known_error": "In our tests on crystals of molecules or rare-gas atoms, HSE06's gap was 2 to 4.6 eV narrower than our G₀W₀'s and 3.8 narrower than one measured band gap, though 0.3 above one edge of absorption."}, "notes": ["HSE06's band edges were sought on its k-mesh, at points where the ground state's bands lie at or near their edges, and where its own levels pointed to a narrower gap. So a place that symmetry doesn't fix is usually taken from those bands, and is only rough.", "Coordinates of k are in the reciprocal axes of the conventional cell."], "values": {"band_gap_eV": 4.35, "gap_type": "indirect, but nearly direct", "valence_top_at": "near k = (0.17, 0, 0.13)", "conduction_bottom_at": "Γ", "least_direct_gap_eV": 4.36, "least_direct_gap_at": "Γ", "band_gap_with_spin_orbit_eV": 4.3}, "structure": {"cell": {"a": 5.877, "b": 11.173, "c": 10.171, "beta": 117.05}, "sites": [["N", "4e", 0.2595, 0.1463, 0.4178], ["H", "4e", 0.1574, 0.2185, 0.3588], ["H", "4e", 0.1775, 0.1154, 0.4806], ["H", "4e", 0.1873, 0.0707, 0.9855], ["H", "4e", 0.2112, 0.6473, 0.5427], ["H", "4e", 0.4409, 0.1732, 0.4869], ["H", "4e", 0.3018, 0.5829, 0.2237], ["H", "4e", 0.5382, 0.6267, 0.6926], ["H", "4e", 0.4837, 0.2092, 0.1836], ["Pd", "4e", 0.2761, 0.0166, 0.2696], ["C", "4e", 0.3451, 0.0357, 0.085], ["C", "4e", 0.3547, 0.5869, 0.6196], ["C", "4e", 0.5088, 0.1132, 0.1977], ["Br", "4e", 0.0667, 0.6396, 0.8566]], "relaxed_in": "r²SCAN+rVV10", "starting_structure": "a measured one from the Crystallography Open Database"}, "ground_state": {"method": "r²SCAN+rVV10", "program": "dft", "energy_above_hull_meV_per_atom": 161, "band_gap_eV": 3.2, "magnetic_order": "none"}, "notes_on_the_results": {"notes": ["At their nearest, the two edges' k-points lie 0.25 Å⁻¹ apart.", "The gap with spin–orbit coupling is HSE06's, less the 0.05 eV that the coupling takes from the gap in r²SCAN on this structure."]}, "run_times": {"this_property": ["HSE06 single point with band energies (56 atoms, 12 k-points, bands at 8 k-points): 75 s on 16 vCPUs (Intel Xeon).", "r²SCAN single point, 2 runs (56 atoms): 13 s (72 k-points) and 14 s (20 k-points) on 16 vCPUs.", "r²SCAN single point with band energies, 2 runs (56 atoms, 20 k-points): 16 s (bands at 27 k-points) and 17 s (bands at 64 k-points) on 16 vCPUs.", "r²SCAN+SOC single point with band energies (56 atoms, 20 k-points, with a search for the band edges over many further k-points): 23 s on 16 vCPUs (AMD EPYC).", "Together these used 42 vCPU-minutes.", "Of these, the runs added for a study of the band edges with spin–orbit coupling (methods run: r²SCAN, r²SCAN+SOC) used 22 vCPU-minutes.", "A calculation may also rest on runs that weren't added for it."]}}